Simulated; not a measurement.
{"formula": "LiH", "space_group": "Fm-3m", "property": "point defect", "of": {"defect": "interstitial Cu"}, "method": {"name": "HSE06 supercell at one k-point, with the atoms held where r²SCAN left them after a search in PBEsol, and corrected for its size", "program": "VASP 6.6.1, with our DFT code for the band gap and the permittivities, and pydefect 0.10.1 for the correction", "known_error": "Twelve levels of V to Ni in five semiconductors, none an oxide or halide, lay 0.2 eV too near the valence band on average and up to 0.75."}, "notes": ["Charges from +3 to −1 were calculated, in a supercell of 96 atoms whose images lie 9.8 Å apart. There, at one mean-value k-point, away from Γ, VASP relaxed eight defect structures with PBEsol, and then, with r²SCAN, the best at each charge that the defect held. A relaxation stops, often at its first step in the second functional, once it is predicted to gain under 4 meV more in the first or 8 meV in the second, and that gain is counted. One that runs out of steps may have up to 50 meV left. The size correction (after Kumagai and Oba) uses a static permittivity of 13.4.", "Only its likeliest places were calculated, so a lower one may have been missed. Only the nearest neighbours are listed, so longer bonds may be left out.", "The remaining notes are on the crystal's structure and ground state.", "The gap in r²SCAN is typically 20 to 30% too narrow, by our tests."], "caution": "Some of these results are doubtful; see the notes after them.", "structure": {"cell": {"a": 4.005}, "sites": [["Li", "4a", 0, 0, 0], ["H", "4b", 0.5, 0.5, 0.5]], "relaxed_in": "r²SCAN", "starting_structure": "a measured one, of the deuterated compound, from the Crystallography Open Database"}, "values": {"host_band_gap_eV": 3.97, "stable_charges": [1, 0], "transition_levels": [{"charges": "+1/0", "above_valence_band_eV": 3.95, "below_conduction_band_eV": 0.02, "kind": "shallow donor"}]}, "ground_state": {"method": "r²SCAN", "program": "our DFT code", "energy_above_hull_meV_per_atom": 0, "magnetic_order": "none"}, "notes_on_the_results": {"notes": ["VASP then ran HSE06 on three of the defect's structures and on the perfect cell, with the atoms held. Those are the states that were stable in r²SCAN or might become so, with any other spin that lay lowest in PBEsol but that neither of the two could hold, and the hybrid hasn't tested any other charge. The valence-band top is the perfect cell's highest level, moved by r²SCAN's step from its k-point to the true top, and the gap of 4.0 eV is HSE06's by our DFT code.", "As the Fermi level rises through the gap, the defect's charge goes from +1 to 0. (+1/0) is shallow: no deeper state of its electron was found, and a hydrogen-like model with a calculated band mass of 0.32 free-electron masses binds it by roughly 0.024 eV. No negative state was found to be stable in the gap.", "Counting from the valence-band top, the study from r²SCAN's energies, in the same gap, has (+1/0) shallow, about 0.024 eV from the conduction-band bottom by a hydrogen-like model.", "At a charge of +1, it has 4 H at 1.62 Å.", "In HSE06 some of the charge is in a band at a charge of 0, so that state is left out.", "Where Cu has a partly filled d or f shell, its levels are less sure, since its structures and spins come from semilocal functionals, and a hybrid too can misplace such a shell. Not every starting structure settled in the search for a distortion that traps an electron at a charge of +3, so a lower state at a charge of +2 may have been missed.", "These further numbers aren't settled. A state at a charge of 0 isn't counted, since some of the charge is in a band. If it is counted, then by HSE06's own states, at +3, +1 and 0, (+1/0) lies 0.14 eV below the conduction-band bottom. The energy of so spread an electron depends on the cell. At its one k-point, the perfect crystal's lowest empty level lies 0.27 eV above the conduction-band bottom, and the electron gains up to 0.17 eV by exchange with itself.", "A shallow level's depth isn't the hybrid's own, since the model takes its mass and permittivity from the study in r²SCAN. HSE06 often makes so wide a gap too narrow, by a few tenths of an eV or, in the widest, by over 2 eV, so levels may lie further from one edge or both than is given, and one just inside the true gap may be missed.", "The remaining notes are on the crystal's structure and ground state.", "Its volume ends 5% smaller than in the measured structure from which it began, which is beyond the usual error."]}, "run_times": {"this_property": ["Our DFT code, r²SCAN single point (2 atoms, 8×8×8 k-mesh): 3 s on 4 vCPUs (Intel Xeon).", "Our DFT code, HSE06 single point with band energies (2 atoms, 7×7×7 k-mesh, bands at 1 k-point): 3 s on 16 vCPUs (Intel Xeon).", "Our DFT code, r²SCAN single point with band energies (2 atoms, 10×10×10 k-mesh, bands at 4 k-points): 3 s on 4 vCPUs (Intel Xeon).", "Our DFT code, r²SCAN DFPT Γ-point phonons, permittivity and Born charges with their ground state (2 atoms, 8×8×8 k-mesh, 12×12×12 k-mesh for the density and further k-points of its own for the field's response): 8 s on 4 vCPUs (Intel Xeon).", "pydefect, finite-size charge corrections, 11 runs: 2 s each on 4 vCPUs (Intel Xeon), summing to 22 s.", "Its runs, timed or not, include those on the perfect crystal, and the semilocal search for the defect's structures."]}}